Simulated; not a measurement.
{"formula": "C26H18Br4CuN4O2", "space_group": "P-1", "property": "effective masses", "method": {"name": "r²SCAN+rVV10 without spin–orbit coupling or phonons, as the bare bands' conductivity masses, averaged over each edge's carriers at 300 K", "program": "The DFT code and BoltzTraP2 26.3.1"}, "notes": ["A carrier's mass is the harmonic mean over directions.", "The distance to the next band is the least at one k-point, among the states within 0.1 eV of the edge.", "A density-of-states mass is that of one band with both spins which would hold as many carriers.", "The moments are held in their order, which a real crystal may have lost at 300 K. Another order, even of nearly the same energy, can halve or double a heavy mass.", "Values are capped at 50 mₑ. A heavier mass is only rough, and the interpolation's noise can make it far too light.", "Coordinates of k are in the reciprocal axes of the conventional cell.", "The remaining notes are on the crystal's structure and ground state.", "r²SCAN binds monovalent Cu in halides too weakly against divalent Cu and the metal, by 0.3 to 0.5 eV for each Cu atom in our tests against measurement. So it makes the real CuCl, CuBr and CuI unstable, and halides with less Cu too stable.", "Without a U, the gap in r²SCAN+rVV10 of a compound with moments on an open d shell can be several times too narrow.", "r²SCAN+rVV10 can choose the wrong magnetic order, or give one to a crystal that really has none."], "caution": "Some of these results are doubtful; see the notes after them.", "structure": {"cell": {"a": 7.782, "b": 8.926, "c": 9.546, "alpha": 80.36, "beta": 72.08, "gamma": 84.75}, "sites": [["N", "2i", 0.0293, 0.9079, 0.8226], ["N", "2i", 0.2194, 0.4346, 0.1016], ["H", "2i", 0.0948, 0.2529, 0.5453], ["H", "2i", 0.1511, 0.5274, 0.1425], ["H", "2i", 0.189, 0.3987, 0.0172], ["H", "2i", 0.2777, 0.8825, 0.1777], ["H", "2i", 0.2917, 0.89, 0.9595], ["H", "2i", 0.3597, 0.074, 0.5356], ["H", "2i", 0.3699, 0.5792, 0.6443], ["H", "2i", 0.4496, 0.8917, 0.3535], ["H", "2i", 0.4361, 0.2203, 0.9775], ["Cu", "1a", 0, 0, 0], ["C", "2i", 0.0452, 0.1673, 0.3629], ["C", "2i", 0.0941, 0.0674, 0.2585], ["C", "2i", 0.136, 0.1752, 0.4641], ["C", "2i", 0.1465, 0.8014, 0.7653], ["C", "2i", 0.2407, 0.9656, 0.2535], ["C", "2i", 0.2846, 0.0737, 0.4572], ["C", "2i", 0.3054, 0.7389, 0.8021], ["C", "2i", 0.335, 0.9708, 0.3547], ["C", "2i", 0.3651, 0.7948, 0.9071], ["C", "2i", 0.3733, 0.3809, 0.1322], ["C", "2i", 0.4103, 0.6231, 0.7279], ["C", "2i", 0.4327, 0.4321, 0.2411], ["C", "2i", 0.4812, 0.2644, 0.0588], ["O", "2i", 0.1069, 0.7505, 0.6532], ["Br", "2i", 0.13, 0.2357, 0.8431], ["Br", "2i", 0.286, 0.5774, 0.3541]], "relaxed_in": "r²SCAN+rVV10", "starting_structure": "a measured one from the Crystallography Open Database"}, "values": {"electron_mass_mₑ": 48, "electron_masses_by_direction_mₑ": {"at 2° from c": 19, "at 17° from the normal to the ac plane": "over 50", "at 15° from the normal to the bc plane": "over 50"}, "electron_density_of_states_mass_mₑ": 10, "effective_density_of_conduction_states_at_300_K_per_cm3": 8.1e+20, "conduction_bottom_at": "zone-boundary point k = (0, 0.5, 0)", "distance_to_the_next_conduction_band_of_its_spin_eV": 1.78, "distance_to_the_conduction_bottom_of_the_other_spin_eV": 1.79, "hole_mass_mₑ": 3.7, "hole_masses_by_direction_mₑ": {"at 5° from a": 1.4, "at 16° from [01−1]": 11, "at 16° from [011]": "over 50"}, "hole_density_of_states_mass_mₑ": 4.4, "effective_density_of_valence_states_at_300_K_per_cm3": 2.3e+20, "valence_top_at": "zone-boundary point k = (0.5, 0, 0.5)", "distance_to_the_next_valence_band_of_its_spin_eV": 0.17, "distance_to_the_valence_top_of_the_other_spin_eV": 0.01}, "ground_state": {"method": "r²SCAN+rVV10", "program": "dft", "energy_above_hull_meV_per_atom": 270, "magnetic_order": "ferromagnetic", "kind_of_order_is_decided_in_this_method": false}, "notes_on_the_results": {"notes": ["Electrons, whose edge lies at the zone-boundary point k = (0, 0.5, 0): 18.7 mₑ at 2° from c, 140 at 17° from the normal to the ac plane and 510 at 15° from the normal to the bc plane, with a harmonic mean of 47.8. Their density-of-states mass, that of one band with both spins which would hold as many carriers as all their valleys do, is 10.1 mₑ. At the edge's own wavevector, the next band of its spin lies 1.84 eV higher. Among the states within 0.1 eV of the edge, that vertical distance falls to about 1.78 eV. The other spin's edge lies about 1.79 eV higher.", "Holes, whose edge lies at the zone-boundary point k = (0.5, 0, 0.5): 1.40 mₑ at 5° from a, 10.9 at 16° from [01−1] and 80 at 16° from [011], with a harmonic mean of 3.67. Their density-of-states mass, that of one band with both spins which would hold as many carriers as all their valleys do, is 4.41 mₑ. At the edge's own wavevector, the next band of its spin lies 0.32 eV lower. Among the states within 0.1 eV of the edge, that vertical distance falls to about 0.17 eV. The other spin's edge lies about 0.01 eV lower.", "HSE06 puts the conduction bottom at zone-boundary point k = (0.5, 0.5, 0), so the electrons' masses may differ from these.", "HSE06 puts the valence top at zone-boundary point k = (0.5, 0.5, 0), so the holes' masses may differ from these.", "The gap of these bands, 0.72 eV, is well under HSE06's, 1.81, but HSE06 can overstate the gaps of such compounds, so either may be the nearer.", "The remaining notes are on the crystal's structure and ground state.", "Its volume ends 6% smaller than in the measured structure from which it began. The calculation leaves out thermal and zero-point expansion.", "The magnetic order is undecided, since the lowest states are too close to rank with confidence. The spins lie 7.8 Å or more apart and hardly couple, so they would be paramagnetic at all but the lowest temperatures."], "on_the_method": {"known_error": "We have no test on magnets or on crystals of molecules or on bands as narrow as its electrons' and holes', whose masses depend strongly on the functional, and whose real carriers often hop as small polarons."}}, "run_times": {"this_property": ["r²SCAN+rVV10 single point with band energies, 6 runs (55 atoms, 72 k-points, spin-polarised): from 29 s (bands at 1 k-point) to 3.5 min (bands at 320 k-points) on 16 vCPUs, summing to 10 min.", "BoltzTraP2, band interpolation and Boltzmann transport (55 atoms, 5 bands, 407 irreducible k-points): 3 s on 4 vCPUs (AMD EPYC).", "Together these used 2.7 vCPU-hours."]}}